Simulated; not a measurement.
{"material": "amorphous In₄₀Ga₃₂Sn₂₈ oxide", "family": "amorphous oxide semiconductors", "design": {"base": "Ga", "second": "Sn", "second_percent": 28, "third": "In", "third_percent": 40, "fourth": null, "fourth_percent": 0}, "nominal_atomic_percent": {"Ga": 12.12, "In": 15.15, "O": 62.12, "Sn": 10.61}, "method": "One cell of this glass, which learned potentials quenched from the melt and DFT then relaxed. One cell's values scatter about the glass's. Springs kept the hot anions from pairing. So fast a quench leaves more disorder than a real glass has, and the composition may really crystallise or unmix. VASP then calculated the cells in r²SCAN+rVV10 at one k-point, without spin. A cell counts as relaxed if no force is over 0.15 eV/Å. A learned potential proposes how the ions follow a strain or a field, and directions in which it slides are pinned. That can leave one cell's modulus a fifth too high. The moduli are Voigt's averages, an upper bound. Neighbours are counted within 1.32 times the cation's usual distance to its three nearest anions, and their means are over the cations. The mean bond length averages each kind of bond's median. The formation energy is from the elements' crystals and molecules, whose runs had their own cutoff and k-meshes, with no correction. The electrons' responses are plain r²SCAN's. ε∞ is from our DFT code, by perturbation theory on a 3×3×3 mesh, with the cells as VASP had relaxed them. The ions' part of κ is VASP's, with Born charges from a finite field at one k-point. The spectrum is VASP's, of independent electrons on a 3×3×3 mesh, with the empty bands raised by HSE06's shift. Tauc's line is fitted where α is 30,000 to 200,000 per cm, and no gap is given where it ends well below the cells' lowest transitions. The index is at 633 nm, from our DFT code's ε∞, with that spectrum's dispersion.", "check_against_measurements": {"summary": "Against measurements on dense films and bulk glasses of oxides and oxynitrides, this method's mean error, and its root-mean-square error in a change, were: density 1% low and 5% (45 cases); Young's modulus 18% low and 21% (29 cases); index 1% high and 3% (34 cases); dielectric constant κ 3% low and 37% (76 cases); Tauc gap 13% low and 23% (31 cases, and 1 with no value). Over amorphous materials of all sorts, they were 1% high and 2% for 50 bond lengths, and 1% high and 13% for 53 coordination numbers. No formation energy or thermal conductivity was compared. Those cases had ε∞ from VASP's finite field at one k-point, so the index and κ with our DFT code's ε∞ haven't been compared with measurements.", "properties": {"density": {"bar": "met", "least_change_taken_as_resolved": "12%"}, "Young's modulus": {"bar": "missed, with an error in a change of 21% (23% among films), against a bar of 11% and 64% for predicting no change", "least_change_taken_as_resolved": "26%"}, "refractive index": {"bar": "missed, with an error in a change of 4.1% among films, against a bar of 3.5% and 19% for predicting no change", "least_change_taken_as_resolved": "7%"}, "dielectric constant κ": {"bar": "missed, with an error in a change of 37% (45% among films), against a bar of 15% and 90% for predicting no change", "least_change_taken_as_resolved": "57%"}, "mean bond length": {"bar": "missed, with an error in a change of 2.7% among films, against a bar of 2% and 22% for predicting no change", "least_change_taken_as_resolved": "4%"}, "mean coordination number": {"bar": "missed, with an error in a change of 13% (15% among films), against a bar of 10% and 69% for predicting no change", "least_change_taken_as_resolved": "17%"}}}, "atoms_in_the_cell": {"Ga": 12, "In": 16, "O": 64, "Sn": 11}, "density_g_per_cm3": 6.48, "youngs_modulus_gpa": 111.388, "mean_coordination": 5.538, "mean_bond_length_angstrom": 2.066, "formation_energy_ev_per_atom": -1.85, "static_dielectric_constant": 15.696, "refractive_index": 2.105, "bulk_modulus_gpa": 113.579, "shear_modulus_gpa": 41.67, "electronic_dielectric_constant": 4.229, "hse06_gap_between_levels_at_gamma_ev": 2.502, "failures": [], "structure_from_the_learned_potential": {"cubic_cell_side_angstrom": 10.871, "positions_angstrom": {"Ga": [[2.65, 8.429, 9.707], [7.454, 8.2, 3.202], [2.172, 8.72, 3.424], [2.592, 6.143, 1.182], [9.811, 4.99, 1.828], [5.171, 8.463, 7.351], [2.207, 1.009, 8.706], [6.282, 10.671, 4.03], [7.142, 5.972, 7.098], [0.821, 10.605, 5.825], [5.343, 3.341, 4.822], [5.262, 0.75, 6.807]], "In": [[10.134, 7.917, 1.366], [4.976, 0.282, 9.861], [7.92, 3.074, 6.546], [2.249, 7.678, 6.481], [3.291, 1.088, 3.893], [8.143, 5.324, 4.239], [5.626, 3.757, 9.276], [7.779, 8.119, 9.465], [10.215, 6.52, 7.218], [10.745, 2.615, 7.996], [7.961, 1.185, 9.354], [6.466, 5.659, 0.965], [2.045, 5.17, 9.275], [10.549, 1.82, 0.726], [10.138, 10.552, 3.174], [6.721, 2.592, 2.001]], "O": [[8.671, 9.419, 2.111], [8.75, 5.226, 6.264], [9.0, 8.636, 7.504], [4.31, 4.794, 5.303], [10.094, 1.777, 2.924], [2.998, 7.864, 1.936], [2.256, 4.388, 0.324], [6.807, 7.744, 0.492], [2.247, 5.624, 7.189], [3.965, 9.447, 10.822], [1.527, 9.852, 9.998], [6.399, 4.298, 7.377], [10.222, 4.487, 3.646], [9.622, 8.865, 10.322], [3.728, 4.016, 8.649], [6.996, 10.137, 10.049], [7.793, 4.464, 2.175], [7.158, 1.099, 6.172], [8.762, 6.947, 3.068], [3.871, 0.309, 8.029], [7.112, 3.47, 4.602], [6.612, 6.405, 5.283], [6.31, 7.274, 8.143], [3.52, 8.247, 8.152], [1.679, 3.885, 4.904], [6.07, 1.76, 8.747], [0.719, 7.948, 8.019], [8.613, 6.301, 8.598], [0.364, 6.757, 5.449], [5.791, 6.951, 2.842], [9.316, 6.197, 0.462], [9.253, 0.235, 8.095], [8.476, 1.311, 0.491], [6.028, 9.458, 2.436], [0.989, 10.782, 7.614], [9.916, 10.473, 5.28], [9.921, 2.545, 6.076], [3.12, 1.241, 10.415], [8.768, 3.041, 8.619], [10.097, 3.771, 0.462], [1.393, 1.147, 4.776], [0.492, 1.542, 9.656], [4.757, 2.608, 3.211], [3.028, 10.272, 2.672], [7.387, 9.348, 4.73], [2.346, 1.898, 2.077], [5.755, 0.974, 0.853], [1.914, 6.918, 10.414], [0.02, 4.765, 8.64], [6.215, 9.976, 7.34], [4.406, 8.019, 5.771], [4.806, 0.129, 4.975], [2.678, 7.006, 4.336], [0.648, 6.085, 2.092], [4.387, 2.382, 6.098], [0.389, 8.772, 2.912], [7.373, 0.846, 2.997], [7.239, 4.599, 10.241], [3.166, 5.08, 2.714], [1.97, 9.361, 5.204], [4.498, 6.335, 0.414], [0.364, 10.854, 1.307], [1.867, 2.471, 7.481], [5.295, 3.681, 0.733]], "Sn": [[10.643, 9.596, 8.757], [1.187, 5.654, 4.014], [4.713, 6.558, 4.497], [7.312, 10.603, 1.171], [0.107, 2.681, 4.429], [3.495, 3.438, 1.582], [8.205, 10.192, 6.48], [9.171, 4.785, 9.795], [2.307, 10.863, 0.881], [4.887, 8.142, 1.233], [3.08, 3.87, 6.703]]}}, "structure_relaxed_by_dft": {"cubic_cell_side_angstrom": 10.864, "positions_angstrom": {"Ga": [[2.675, 8.438, 9.739], [7.473, 8.175, 3.179], [2.159, 8.72, 3.416], [2.509, 6.135, 1.153], [9.752, 5.102, 1.832], [5.19, 8.459, 7.454], [2.21, 0.996, 8.723], [6.288, 10.66, 4.07], [7.239, 5.954, 7.154], [0.813, 10.615, 5.807], [5.317, 3.352, 4.814], [5.245, 0.747, 6.817]], "In": [[10.248, 7.949, 1.276], [4.982, 0.261, 9.872], [7.944, 3.026, 6.525], [2.272, 7.705, 6.449], [3.28, 1.071, 3.886], [8.162, 5.281, 4.248], [5.631, 3.743, 9.221], [7.808, 8.077, 9.506], [10.384, 6.328, 7.154], [10.731, 2.54, 8.024], [7.961, 1.166, 9.372], [6.418, 5.638, 0.961], [2.06, 5.209, 9.23], [10.519, 1.873, 0.777], [10.09, 10.548, 3.173], [6.714, 2.583, 2.003]], "O": [[8.662, 9.373, 2.086], [8.829, 5.132, 6.234], [8.959, 8.668, 7.563], [4.311, 4.833, 5.278], [10.059, 1.786, 2.949], [2.939, 7.864, 1.913], [2.261, 4.38, 0.251], [6.757, 7.711, 0.512], [2.145, 5.647, 7.146], [4.002, 9.414, 10.811], [1.537, 9.871, 9.978], [6.458, 4.273, 7.347], [10.275, 4.486, 3.603], [9.657, 8.87, 10.299], [3.776, 4.156, 8.553], [7.024, 10.116, 10.075], [7.746, 4.464, 2.173], [7.146, 1.07, 6.113], [8.758, 6.871, 3.047], [3.859, 0.276, 8.044], [7.1, 3.447, 4.571], [6.709, 6.43, 5.354], [6.324, 7.234, 8.203], [3.52, 8.157, 8.184], [1.665, 3.895, 4.97], [6.06, 1.732, 8.721], [0.703, 7.938, 7.938], [8.687, 6.288, 8.528], [0.407, 6.756, 5.338], [5.788, 6.94, 2.896], [9.267, 6.261, 0.404], [9.276, 0.292, 8.071], [8.438, 1.347, 0.529], [6.005, 9.451, 2.462], [0.995, 10.783, 7.6], [9.899, 10.435, 5.281], [9.941, 2.486, 6.082], [3.147, 1.263, 10.432], [8.765, 3.025, 8.646], [10.06, 3.824, 0.5], [1.385, 1.162, 4.746], [0.518, 1.551, 9.717], [4.7, 2.613, 3.189], [3.018, 10.275, 2.629], [7.388, 9.308, 4.741], [2.246, 1.901, 2.067], [5.732, 0.961, 0.876], [1.837, 6.947, 10.399], [0.038, 4.716, 8.647], [6.225, 9.985, 7.387], [4.456, 8.123, 5.822], [4.777, 0.115, 4.987], [2.782, 7.011, 4.326], [0.608, 6.182, 2.032], [4.37, 2.391, 6.09], [0.372, 8.79, 2.92], [7.372, 0.835, 3.011], [7.208, 4.638, 10.2], [2.916, 4.967, 2.686], [1.998, 9.388, 5.188], [4.427, 6.315, 0.485], [0.304, 10.852, 1.297], [1.883, 2.49, 7.535], [5.256, 3.66, 0.713]], "Sn": [[10.625, 9.569, 8.697], [1.277, 5.643, 3.926], [4.82, 6.637, 4.63], [7.298, 10.59, 1.194], [0.106, 2.707, 4.426], [3.44, 3.384, 1.516], [8.196, 10.175, 6.487], [9.167, 4.784, 9.792], [2.241, 0.032, 0.872], [4.855, 8.13, 1.289], [3.034, 3.887, 6.658]]}}, "run_times": ["r²SCAN response to a field in our DFT code, 4 runs (100 to 103 atoms): 30 to 34 s each on one H100."]}